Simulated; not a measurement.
{"formula": "La2Pd7Al12", "space_group": "P-6", "property": "electric field gradients and quadrupole couplings", "method": {"name": "r²SCAN", "program": "our DFT code", "known_error": "In our tests on 74 crystals, 83 quadrupole couplings of various elements lay typically 10% from the measured ones, and within 25% four times in five, though small ones can be far off."}, "notes": ["The gradients are for atoms at rest. Vzz is the tensor's principal value of largest size. A coupling is the size of eQVzz/h, for the isotope's tabulated quadrupole moment Q (Stone, IAEA, INDC(NDS)-0833, 2021). A site's number counts its element's sites in the structure's order."], "caution": "Some of these results are doubtful; see the notes after them.", "values": {"sites": {"La1": {"Vzz_1e21_V_per_m2": -2.69, "asymmetry": 0.0, "isotope": "139La", "quadrupole_coupling_size_MHz": 13.4, "highest_NQR_line_MHz": 2.87}, "La2": {"Vzz_1e21_V_per_m2": -8.76, "asymmetry": 0.0, "isotope": "139La", "quadrupole_coupling_size_MHz": 43.7, "highest_NQR_line_MHz": 9.35}, "Pd1": {"Vzz_1e21_V_per_m2": null}, "Pd2": {"Vzz_1e21_V_per_m2": 3.39, "asymmetry": 0.38, "isotope": "105Pd", "quadrupole_coupling_size_MHz": 54.2, "highest_NQR_line_MHz": 15.8}, "Pd3": {"Vzz_1e21_V_per_m2": 7.18, "asymmetry": 0.14, "isotope": "105Pd", "quadrupole_coupling_size_MHz": 115, "highest_NQR_line_MHz": 34.3}, "Al1": {"Vzz_1e21_V_per_m2": 0.65, "asymmetry": 0.16, "Vzz_axis": "at right angles to c (towards a neighbouring Pd)", "isotope": "27Al", "quadrupole_coupling_size_MHz": 2.3, "highest_NQR_line_MHz": 0.688}, "Al2": {"Vzz_1e21_V_per_m2": 1.55, "asymmetry": 0.79, "Vzz_axis": "at right angles to c", "isotope": "27Al", "quadrupole_coupling_size_MHz": 5.5, "highest_NQR_line_MHz": 1.51}, "Al3": {"Vzz_1e21_V_per_m2": -1.64, "asymmetry": 0.49, "Vzz_axis": "at right angles to c (towards a neighbouring Al)", "isotope": "27Al", "quadrupole_coupling_size_MHz": 5.8, "highest_NQR_line_MHz": 1.67}, "Al4": {"Vzz_1e21_V_per_m2": -1.28, "asymmetry": 0.89, "Vzz_axis": "along c", "isotope": "27Al", "quadrupole_coupling_size_MHz": 4.54, "highest_NQR_line_MHz": 1.22}}}, "structure": {"cell": {"a": 9.932, "c": 4.23}, "sites": [["La", "1a", 0, 0, 0], ["La", "1d", "1/3", "2/3", 0.5], ["Pd", "1e", "2/3", "1/3", 0], ["Pd", "3j", 0.0168, 0.4556, 0], ["Pd", "3k", 0.2504, 0.2454, 0.5], ["Al", "3j", 0.1504, 0.7642, 0], ["Al", "3j", 0.3778, 0.2086, 0], ["Al", "3k", 0.0138, 0.28, 0.5], ["Al", "3k", 0.5482, 0.416, 0.5]], "relaxed_in": "r²SCAN", "starting_structure": "a calculated one from the Alexandria database"}, "ground_state": {"method": "r²SCAN", "program": "our DFT code", "energy_above_hull_meV_per_atom": 14, "magnetic_order": "none"}, "notes_on_the_results": {"notes": ["In 10²¹ V/m², Vzz comes out as −0.62 (asymmetry 0.00) at Pd1. That isn't given as a value, since it changes much with the k-points.", "At Al1, a coarser mesh of k-points changes the gradient by 5%.", "By Löwdin's projections, Al2's p orbital along the axis of Vzz holds 0.71 electrons, and the two across it 0.77 each on average; Al3's p orbital along the axis of Vzz holds 0.85 electrons, and the two across it 0.73 each on average; Al4's p orbital along the axis of Vzz holds 0.77 electrons, and the two across it 0.69 each on average. These counts move charge from anions to cations, so they compare only between sites with like neighbours, and to about 0.03 electron. In our tests an imbalance of under 0.2 electron followed the gradient poorly.", "The gradient at Pd2 and Pd3 is what is left of large parts that cancel. In our repeats of gradients over 0.3 × 10²¹ V/m² that passed our other checks, our DFT code's and VASP's sizes differed by over a quarter at 3 of 36 sites of Pd and 12 of 55 of Pt.", "At La1, La2, Pd2 and Pd3, a coarser mesh of k-points may change the gradient by up to a quarter, or by 0.04 × 10²¹ V/m² where it is small.", "Where the asymmetry is near 1, Vzz's sign and axis say little."]}, "run_times": {"this_property": ["Our DFT code, r²SCAN single point with electric field gradients, 2 runs (21 atoms): 18 s (300 k-points) and 29 s (735 k-points) on 16 vCPUs (AMD EPYC).", "Our DFT code, r²SCAN single point (21 atoms, 300 k-points): 25 s on 16 vCPUs (AMD EPYC).", "Together these used 19 vCPU-minutes."]}}